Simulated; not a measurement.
{"formula": "Ga2O3", "space_group": "R-3c", "property": "core-level shift in X-ray photoemission", "of": {"line": "O 1s", "reference": "IrO₂, in space group 136"}, "method": {"name": "r²SCAN without spin–orbit coupling, with a core electron taken out of one atom in a supercell of 80 atoms, and the valence electrons relaxed (ΔSCF). Our own script subtracts the reference crystal's result", "program": "VASP 6.6.1, with our DFT code and pydefect 0.10.1 for a charged supercell's images", "known_error": "In our tests on 16 lines of oxides with a gap, 11 shifts were 0.4 to 1.5 eV above the measured ones, by 1.1 on average, and the others, which were Ti's and those of the narrow-gap Bi₂O₂Se, were up to 0.8 below them."}, "notes": ["The hole leaves the supercell charged. The screening part includes a correction of +0.57 eV for its periodic images, with the electrons' permittivity of 3.9 to 4.0 that our DFT code gives in r²SCAN.", "Counted from the valence band's top, as the known error's measurements of such crystals are too, a shift tells as much of that top as of the atom's charge. Counted from the Fermi level, as most spectra are, the line would lie higher by up to that top's real distance from the conduction band. The top is r²SCAN's, whose error differs between kinds of state, so a small shift between two crystals with unlike tops may be the functional's.", "A positive shift is a higher binding energy than the reference's. The initial-state part is from the level's depth in the ground state, and the screening part is positive where the hole is screened less well than in the reference. Satellites, vibrations and surfaces are left out.", "The level's depth is from the crystal's own cell, and the screening part from two runs of the supercell with the same settings, with the hole and without. There the hole's atom is a species of its own, and the others may have softer PAW files.", "The reference was calculated at its measured structure.", "The remaining notes are on the crystal's structure and ground state.", "The measured crystal that matches it was made under high pressure, and may be only metastable at normal pressure.", "A real form can lie above another if it is made at high pressure or temperature. DFT can also misrank two forms, as r²SCAN puts rutile above anatase, and hcp Co above bcc.", "The gap in r²SCAN is typically 20 to 30% too narrow, by our tests."], "caution": "The crystal's structure or ground state is in some doubt; see the notes after the results.", "structure": {"cell": {"a": 4.985, "c": 13.441}, "sites": [["Ga", "12c", 0, 0, 0.1446], ["O", "18e", 0.3036, 0, 0.25]], "relaxed_in": "r²SCAN", "starting_structure": "a measured one from the Crystallography Open Database"}, "values": {"binding_energy_from_the_valence_band_top_eV": 528.27, "binding_energy_shift_eV": -1.73, "initial_state_part_eV": -3.48, "screening_part_eV": 1.75, "counted_from": "the valence band's top", "reference_counted_from": "the Fermi level"}, "ground_state": {"method": "r²SCAN", "program": "our DFT code", "energy_above_hull_meV_per_atom": 18, "magnetic_order": "none"}, "notes_on_the_results": {"notes": ["The remaining notes are on the crystal's structure and ground state.", "The crystal lies 18 meV per atom above another structure of this formula, a measured one (COD 2004987) in space group C2/m."]}, "run_times": {"this_property": ["Our DFT code, r²SCAN DFPT permittivity and Born charges with their ground state (10 atoms, 98 k-points, 98-point k-mesh for the density and further k-points of its own for the field's response): 15 s on 4 vCPUs (AMD EPYC).", "pydefect, image-charge correction: 1 s on 4 vCPUs (AMD EPYC).", "Its runs, timed or not, include those on its reference."]}}